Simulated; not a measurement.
{"title": "First ligand exchange, on hydroxylated α-Al₂O₃(0001), with 15.3 bridging OH per nm²: AlMeCl₂ monomer binds at O–H and loses Me as CH₄", "sort": "first ligand exchange", "process": "Steps of this sort occur in a precursor's half-cycle of atomic layer deposition. These molecules and this surface are one of many combinations that were calculated for comparison, and need not be a working process.", "equation": "O–H* + AlMeCl₂ → O–AlCl₂* + CH₄", "notation": "A star marks what is bound to the surface. Me is methyl. AlMeCl₂ arrives as a monomer. Such compounds can form dimers or chains, and the energies leave out what it takes to part those.", "surface": "hydroxylated α-Al₂O₃(0001), with 15.3 bridging OH per nm²", "molecules": ["AlMeCl₂, dichloro(methyl)aluminium", "CH₄, methane"], "series": [{"series": "on several surfaces: AlMeCl₂ monomer binds at X–H and loses Me as CH₄", "what_changes": "the surface", "here": "hydroxylated α-Al₂O₃(0001), with 15.3 bridging OH per nm²"}, {"series": "on hydroxylated α-Al₂O₃(0001), with 15.3 bridging OH per nm²: a precursor of Al binds at O–H and loses Me as CH₄", "what_changes": "the rest of the precursor", "here": "AlMeCl₂ monomer"}, {"series": "on hydroxylated α-Al₂O₃(0001), with 15.3 bridging OH per nm²: AlMeCl₂ monomer binds at O–H and loses L as HL", "what_changes": "which ligand L reacts", "here": "Me"}], "method": {"slab": "The slab was cut from the bulk crystal, with 4 Al–O₃–Al layers, of which the lowest is held. Each outer Al was replaced by three H. Its back is bare and relaxed. The cell has r²SCAN+rVV10's own lattice constants. For this record DFT relaxed all but the 35 held atoms of the slab's 154 (Al₄₉H₂₁O₈₄), in a periodic cell of 12.58 by 12.58 Å at 120° (1.37 nm²) that is 22.5 Å high. Any DFT that went into making the slab beforehand, as for its lattice constants, was done in our DFT code, another plane-wave PAW code.", "dft": "Plane-wave PAW DFT in VASP 6.6.1, with a cutoff of 500 eV, the Γ point alone, Gaussian smearing of 0.01 eV and a dipole correction. Each gas is one molecule in a box, at the same cutoff. The PAW datasets are VASP's Al, C_GW_new, Cl_h, H_GW and O_GW_new, whose projectors are applied in real space on slabs. Structures were converged on r²SCAN+rVV10's own forces, to 0.03 eV/Å unless a doubt says otherwise, by our optimiser, in which a learned potential only chooses the next point. Each energy is then a single point from a fresh start, with its total moment held at a whole number. Where a closed shell on a slab had orbitals that polarise easily, or a narrow gap, a start with opposed moments was tried too, and a triplet if that won, if the gap was narrow or, in r²SCAN+rVV10, if one atom had filled and empty levels close together. A molecule with a small gap was tried at other total moments. Other methods began from r²SCAN+rVV10's moments, and on a slab kept an open shell's total. The lowest state is given, and that search can miss a lower one. The values in HSE06-D3(BJ), rev-vdW-DF2 and RPBE are such single points on r²SCAN+rVV10's structures, and not those methods' own minima or saddles. RPBE has no dispersion term, so can put a state that dispersion binds, as it does a large adsorbed molecule, far too high. Short launches in RPBE start each run, seed its spins, and print the charges of r²SCAN+rVV10's orbitals, which they then hold still. Their energies and forces, of which VASP can warn, aren't used.", "search": "Paths were searched with the potential PET-MAD (PET-MAD-S 1.6, learned from r²SCAN without spin), with D3(BJ) added. From 14 choices of reacting atoms it relaxed 210 poses with the bonds half made, tried to climb from 32 of them to saddles, and drove the bonds from 20 other starts, and found 52 paths, repeats included. The choices were of these sorts: at an OH bonded to two Al, with that group's own hydrogen; at an OH bonded to two Al, with the proton of a neighbour, an OH bonded to two Al; at an OH bonded to two Al, with that group's own hydrogen, from a start that also touches an OH bonded to two Al. A second learned potential made 164 further searches for saddles and relaxed 200 poses of the adsorbed gas. 5 of the lowest paths were then tried in DFT. The record gives one that runs downhill from the gas if there is one, and otherwise the lowest, preferring those without side reactions. Each saddle has a negative curvature in DFT, and was followed down on both sides. A lower path, or another reaction altogether, may exist. Any barrier between the gas and the path's start wasn't searched for in DFT.", "zero_point_terms": "They are harmonic, from the vibrations of 14 atoms at and around the reacting bonds, with all the others held. Each is for r²SCAN+rVV10's own states, and needn't suit a method whose value is between others. DFT's are from central differences of 0.03 Å, which soften the turning of an X–H, so that a free H₂'s or HF's reads up to about 200i cm⁻¹. "}, "known_errors": ["This sort of step missed our check against measurements. Against 4 measured apparent activation energies, of silanes with silica's OH and of water with Al–CH₃, with zero-point terms added, r²SCAN+rVV10 was off by 0.27 eV on average (31% of their mean size), and too low in 2. On the same structures the error was 0.26 eV (30%) in HSE06-D3(BJ), 0.28 eV (33%) in rev-vdW-DF2, 0.48 eV (56%) in RPBE. Of 5 differences over 0.3 eV between those cases, r²SCAN+rVV10 had the right sign in 3, and was off by 0.45 eV (55%) on average. One reference was measured in supercritical CO₂, and one is our slope through two measured rates. No barrier of a metal precursor, or on a nitride, was checked. As a rough test of energies, one molecule's ligand exchanges in r²SCAN+rVV10 released this share of a whole cycle's measured heat, which includes the film's condensation: 72% for Al₂O₃. These checks, and any counts of repeated searches, are from calculations in our DFT code, another code. On our DFT code's structures for 81 cases, VASP's barriers and energies differed from that code's by a mean 0.016 eV in r²SCAN+rVV10 (1.4% of their mean size), by 0.009 eV or less in HSE06-D3(BJ) and RPBE (under 1%), and by 0.031 eV in rev-vdW-DF2 (3%). In the 38 quickest of 64 cases that were repeated whole, r²SCAN+rVV10's values differed by a median 0.013 eV (1%). But three of those searches ended with another path or site, and had values up to fourfold, or 1.5 eV, apart.", "In 97 random steps of this kind, searched with one potential, a second search with twice the tries found a path more than 0.1 eV lower, or one with no barrier, in 16, where barriers averaged 0.9 eV. Three slower ones hadn't ended, and neither search can find a mechanism that wasn't among its routes.", "In our DFT code, a finer k-mesh moved barriers and reaction energies by under 0.01 eV on average (under 1%), and by 0.17 eV at most.", "Energies are electronic ones, extrapolated to no smearing, with no zero-point, thermal or entropy terms and no spin–orbit coupling. They hold for this slab and coverage, and the slab's size wasn't varied for this case."], "reacting_bonds": {"site_and_mechanism": "at an OH bonded to two Al, with that group's own hydrogen, from a start that also touches an OH bonded to two Al", "bonds_to_form": ["H135–C156", "Al155–O114"], "bonds_to_break": ["O114–H135", "Al155–C156"], "pairs_that_the_search_drew_together": ["Al155–O128"]}, "outcome": "One saddle was found on the path.", "values": [{"quantity": "barrier", "definition": "The energy of the saddle less that of the adsorbed complex. The path itself starts 0.21 eV above the latter, and no barrier between those two was calculated.", "eV": {"r²SCAN+rVV10": 0.78, "HSE06-D3(BJ)": 0.84, "rev-vdW-DF2": 0.79, "RPBE": 0.83}, "agreement": "The slab's 3 methods with dispersion span 0.06 eV, or 8% of r²SCAN+rVV10's value.", "zero_point_term_to_add_eV": {"r²SCAN+rVV10": -0.13}}, {"quantity": "saddle's energy from the gas", "definition": "The energy of the saddle less that of the reactants apart. It's negative where the saddle lies below the gas's level.", "eV": {"r²SCAN+rVV10": -1.7, "HSE06-D3(BJ)": -1.74, "rev-vdW-DF2": -1.47, "RPBE": -0.01}, "agreement": "The slab's 3 methods with dispersion agree on the sign, and span 0.27 eV, or 16% of r²SCAN+rVV10's value.", "zero_point_term_to_add_eV": {"r²SCAN+rVV10": -0.07}}, {"quantity": "reverse barrier", "definition": "The energy of the saddle less that of the path's end.", "eV": {"r²SCAN+rVV10": 1.66, "HSE06-D3(BJ)": 1.71, "rev-vdW-DF2": 1.66, "RPBE": 1.99}, "agreement": "The slab's 3 methods with dispersion span 0.05 eV, or 3% of r²SCAN+rVV10's value.", "zero_point_term_to_add_eV": {"r²SCAN+rVV10": -0.1}}, {"quantity": "adsorption energy", "definition": "The energy of the adsorbed complex less that of the reactants apart. It's negative where the gas binds, before it reacts. Only places near the reacting sites were searched.", "eV": {"r²SCAN+rVV10": -2.48, "HSE06-D3(BJ)": -2.58, "rev-vdW-DF2": -2.25, "RPBE": -0.85}, "agreement": "The slab's 3 methods with dispersion agree on the sign, and span 0.33 eV, or 13% of r²SCAN+rVV10's value. RPBE, without dispersion, has the same sign as r²SCAN+rVV10.", "zero_point_term_to_add_eV": {"r²SCAN+rVV10": 0.07}}, {"quantity": "reaction energy", "definition": "The energy of the products apart less that of the reactants apart. It's negative where the step releases energy. The surface after was relaxed from this path's end, and may not be in its lowest form.", "eV": {"r²SCAN+rVV10": -3.12, "HSE06-D3(BJ)": -3.19, "rev-vdW-DF2": -2.91, "RPBE": -2.11}, "agreement": "The slab's 3 methods with dispersion agree on the sign, and span 0.28 eV, or 9% of r²SCAN+rVV10's value. RPBE, without dispersion, has the same sign as r²SCAN+rVV10.", "zero_point_term_to_add_eV": {"r²SCAN+rVV10": -0.01}}, {"quantity": "reaction energy to the lowest product found", "definition": "The same equation's energy, to the lowest product of a separate search over sites and conformers, which a learned potential proposed and DFT relaxed. No path to that product was calculated. This case's series take this value. Its route or site, before it relaxed: at an OH bonded to two Al, with that group's own hydrogen. In it O128 is bonded to Al155, Al109 and Al100; Al155 is bonded to O128, O116, O124, Cl160 and Cl161.", "eV": {"r²SCAN+rVV10": -3.44, "HSE06-D3(BJ)": -3.5, "rev-vdW-DF2": -3.23, "RPBE": -2.34}, "agreement": "The slab's 3 methods with dispersion agree on the sign, and span 0.27 eV, or 8% of r²SCAN+rVV10's value. RPBE, without dispersion, has the same sign as r²SCAN+rVV10."}, {"quantity": "reaction energy before anything leaves", "definition": "The energy of the path's end less that of the reactants apart.", "eV": {"r²SCAN+rVV10": -3.36, "HSE06-D3(BJ)": -3.44, "rev-vdW-DF2": -3.13, "RPBE": -2.0}, "agreement": "The slab's 3 methods with dispersion agree on the sign, and span 0.31 eV, or 9% of r²SCAN+rVV10's value. RPBE, without dispersion, has the same sign as r²SCAN+rVV10.", "zero_point_term_to_add_eV": {"r²SCAN+rVV10": 0.04}}, {"quantity": "desorption energy of what leaves", "definition": "The energy of the products apart less that of the path's end. It includes the surface's relaxation afterwards, and no barrier to it was searched for.", "eV": {"r²SCAN+rVV10": 0.24, "HSE06-D3(BJ)": 0.25, "rev-vdW-DF2": 0.21, "RPBE": -0.11}, "agreement": "The slab's 3 methods with dispersion agree on the sign, and span 0.04 eV, or 17% of r²SCAN+rVV10's value. RPBE, without dispersion, has the opposite sign to r²SCAN+rVV10.", "zero_point_term_to_add_eV": {"r²SCAN+rVV10": -0.04}}], "rate_constants": {"about": "log₁₀ of rates in s⁻¹ over one saddle at one site, by harmonic transition-state theory. Each takes its method's energies, and r²SCAN+rVV10's quantum vibrations of the atoms that the zero-point terms cover, with those under 50 cm⁻¹ raised to that. The spread is that of the methods with dispersion. It isn't the whole error, since tunnelling, other paths, anharmonic motion and the other atoms' entropy are left out. None is given where a barrier is too low for the theory, or from a molecule that the method binds by under 3kT. They haven't been checked against measurements, and aren't rates of growth or etching.", "tables": [{"of": "From the adsorbed complex over the saddle. The molecule can desorb instead, so this doesn't rank gases by how readily they react.", "rates": [{"celsius": 100, "log10_per_second": {"r²SCAN+rVV10": 4.4, "HSE06-D3(BJ)": 3.7, "rev-vdW-DF2": 4.3, "RPBE": 3.7}, "spread_in_decades": 0.7}, {"celsius": 200, "log10_per_second": {"r²SCAN+rVV10": 6.4, "HSE06-D3(BJ)": 5.8, "rev-vdW-DF2": 6.3, "RPBE": 5.8}, "spread_in_decades": 0.6}, {"celsius": 300, "log10_per_second": {"r²SCAN+rVV10": 7.6, "HSE06-D3(BJ)": 7.1, "rev-vdW-DF2": 7.6, "RPBE": 7.2}, "spread_in_decades": 0.5}, {"celsius": 400, "log10_per_second": {"r²SCAN+rVV10": 8.5, "HSE06-D3(BJ)": 8.1, "rev-vdW-DF2": 8.5, "RPBE": 8.1}, "spread_in_decades": 0.4}]}, {"of": "Backwards from the path's end over the saddle. The molecule can desorb instead, so this doesn't rank gases by how readily they react.", "rates": [{"celsius": 100, "log10_per_second": {"r²SCAN+rVV10": -9.7, "HSE06-D3(BJ)": -10.3, "rev-vdW-DF2": -9.6, "RPBE": null}, "spread_in_decades": 0.7}, {"celsius": 200, "log10_per_second": {"r²SCAN+rVV10": -5.3, "HSE06-D3(BJ)": -5.8, "rev-vdW-DF2": -5.3, "RPBE": null}, "spread_in_decades": 0.5}, {"celsius": 300, "log10_per_second": {"r²SCAN+rVV10": -2.4, "HSE06-D3(BJ)": -2.8, "rev-vdW-DF2": -2.4, "RPBE": null}, "spread_in_decades": 0.4}, {"celsius": 400, "log10_per_second": {"r²SCAN+rVV10": -0.4, "HSE06-D3(BJ)": -0.7, "rev-vdW-DF2": null, "RPBE": null}}]}]}, "notes": ["HSE06-D3(BJ)'s exact exchange is on VASP's coarser grid (PRECFOCK = Fast). "], "states": {"about": "All of these are r²SCAN+rVV10's, unless a key names another method. An atom's number is its place in the cell, and a bonded neighbour is any atom within about 1.3 times the sum of the covalent radii, which at a saddle can be a mere contact. Energies count from the surface before the step, with any arriving gas far away. An imaginary wavenumber is from DFT's curvature along a direction that the optimiser's model gave, so its size is roughly a lower limit. Stiff vibrations are the harmonic ones above 1300 cm⁻¹, of the atoms around the reacting bonds alone. A slab's gap and edges are those of the whole thin slab at its k-points, surface states and underside included, so they aren't the material's own. Where a molecule has no bound empty level, its LUMO is a state of its box. The dipole is the whole cell's, and is positive where its positive end is on top. Bader's charges are from VASP's smooth valence density, in basins that critic2 found, and in tests lay up to 0.23 e from those of our DFT code (about 6% of Si's, and 10% of H's). ", "in_order": [{"state": "the surface before the step", "is": "a minimum", "lengths_Å": {"O114–H135": 0.96}, "stiff_vibrations_per_cm": [3583, 3806], "bonded_neighbours_Å": {"O114": "H135 0.96, Al110 1.83, Al100 1.94", "O128": "H151 0.97, Al109 1.82, Al100 1.92", "H135": "O114 0.96"}, "bader_charges_e": {"O114": -1.46, "O128": -1.52, "H135": 0.62}, "gap_eV": {"r²SCAN+rVV10": 4.98, "HSE06-D3(BJ)": 5.65}, "band_edges_from_the_vacuum_eV": {"r²SCAN+rVV10": {"highest_filled": -5.57, "lowest_empty": -0.59}, "HSE06-D3(BJ)": {"highest_filled": -6.33, "lowest_empty": -0.68}}, "dipole_e_Å": 0.84}, {"state": "the arriving gas", "is": "a molecule of AlCH₃Cl₂", "lengths_Å": {"Al155–C156": 1.92}, "stiff_vibrations_per_cm": [1434, 1436, 3020, 3097, 3122], "bonded_neighbours_Å": {"Al155": "C156 1.92, Cl161 2.09, Cl160 2.09", "C156": "H159 1.09, H158 1.09, H157 1.10, Al155 1.92"}, "bader_charges_e": {"Al155": 2.3, "C156": -0.63}, "homo_lumo_gap_eV": {"r²SCAN+rVV10": 6.49, "HSE06-D3(BJ)": 7.18}}, {"state": "the adsorbed complex", "is": "a minimum off the path, the lowest that was found with the gas whole, which may lie at another site", "energy_eV": -2.48, "lengths_Å": {"Al155–C156": 1.98, "Al155–O114": 2.03, "Al155–O128": 2.07}, "stiff_vibrations_per_cm": [1458, 1467, 2965, 3034, 3078, 3428, 3458], "bonded_neighbours_Å": {"O114": "H135 0.98, Al110 1.86, Al100 1.99, Al155 2.03", "O128": "H151 0.98, Al109 1.88, Al100 1.98, Al155 2.07", "Al155": "C156 1.98, O114 2.03, O128 2.07, O121 2.09, Cl160 2.30, Cl161 2.30", "C156": "H158 1.10, H159 1.10, H157 1.10, Al155 1.98"}, "bader_charges_e": {"O114": -1.55, "O128": -1.56, "Al155": 2.43, "C156": -0.61, "sum over the atoms from the gas": 0.05}, "gap_eV": {"r²SCAN+rVV10": 4.45, "HSE06-D3(BJ)": 5.08}, "dipole_e_Å": -0.54, "other_bonds_since_the_reactants": "O121–Al155 formed"}, {"state": "the path's start", "is": "a minimum", "energy_eV": -2.27, "lengths_Å": {"H135–C156": 2.71, "Al155–O114": 2.07, "O114–H135": 0.97, "Al155–C156": 1.98, "Al155–O128": 2.05}, "other_bonds_since_the_reactants": "O121–Al155 formed"}, {"state": "the saddle", "is": "a saddle", "energy_eV": -1.7, "lengths_Å": {"H135–C156": 1.48, "Al155–O114": 1.99, "O114–H135": 1.18, "Al155–C156": 2.12, "Al155–O128": 1.92}, "angles_deg": {"O114–H135–C156": 160, "Al155–C156–H135": 57, "H135–O114–Al155": 64, "C156–Al155–O114": 79}, "imaginary_wavenumber_per_cm": 1108, "stiff_vibrations_per_cm": [1432, 1439, 1811, 3006, 3071, 3125, 3364], "bonded_neighbours_Å": {"O114": "H135 1.18, Al110 1.81, Al100 1.94, Al155 1.99", "O128": "H151 0.99, Al109 1.85, Al155 1.92, Al100 2.07", "H135": "O114 1.18, Al155 1.82", "Al155": "H135 1.82, O128 1.92, O114 1.99, O121 2.09, C156 2.12, Cl161 2.23, Cl160 2.26", "C156": "H158 1.09, H157 1.10, H159 1.10, Al155 2.12"}, "bader_charges_e": {"O114": -1.55, "O128": -1.57, "H135": 0.48, "Al155": 2.46, "C156": -0.57}, "gap_eV": {"r²SCAN+rVV10": 5.09, "HSE06-D3(BJ)": 5.69}, "dipole_e_Å": -0.35, "other_bonds_since_the_reactants": "O121–Al155 formed"}, {"state": "the path's end", "is": "a minimum", "energy_eV": -3.36, "lengths_Å": {"H135–C156": 1.09, "Al155–O114": 1.77, "O114–H135": 3.18, "Al155–C156": 3.8, "Al155–O128": 1.88}, "bonded_neighbours_Å": {"O114": "Al155 1.77, Al110 1.79, Al100 1.90", "O128": "H151 0.99, Al109 1.86, Al155 1.88, Al100 2.27", "H135": "C156 1.09", "Al155": "O114 1.77, O128 1.88, O121 2.07, Cl161 2.18, Cl160 2.22", "C156": "H157 1.09, H158 1.09, H135 1.09, H159 1.09"}, "bader_charges_e": {"O114": -1.64, "O128": -1.56, "H135": 0.03, "Al155": 2.46, "C156": -0.05}, "gap_eV": {"r²SCAN+rVV10": 5.29, "HSE06-D3(BJ)": 5.94}, "dipole_e_Å": -0.25, "other_bonds_since_the_reactants": "O121–Al155 formed"}, {"state": "the surface after the step", "is": "a minimum", "lengths_Å": {"Al155–O114": 1.77, "Al155–O128": 1.87}, "stiff_vibrations_per_cm": [3372], "bonded_neighbours_Å": {"O114": "Al155 1.77, Al110 1.79, Al100 1.90", "O128": "H151 0.99, Al109 1.86, Al155 1.87, Al100 2.27", "Al155": "O114 1.77, O128 1.87, O121 2.07, Cl161 2.18, Cl160 2.21"}, "bader_charges_e": {"O114": -1.64, "O128": -1.56, "Al155": 2.46}, "gap_eV": {"r²SCAN+rVV10": 5.23, "HSE06-D3(BJ)": 5.91}, "band_edges_from_the_vacuum_eV": {"r²SCAN+rVV10": {"highest_filled": -6.9, "lowest_empty": -1.67}, "HSE06-D3(BJ)": {"highest_filled": -7.53, "lowest_empty": -1.62}}, "dipole_e_Å": -0.31, "other_bonds_since_the_reactants": "O121–Al155 formed"}, {"state": "the leaving gas", "is": "a molecule of CH₄", "lengths_Å": {"H135–C156": 1.09}, "bonded_neighbours_Å": {"H135": "C156 1.09", "C156": "H158 1.09, H135 1.09, H157 1.09, H159 1.09"}, "bader_charges_e": {"H135": -0.05, "C156": 0.07}, "homo_lumo_gap_eV": {"r²SCAN+rVV10": 9.68, "HSE06-D3(BJ)": 10.15}}]}, "structures": {"about": "Positions in Å of the reacting groups and the atoms that hold them, with the vacuum along +z. The slab is periodic in its plane, so two bonded atoms may be printed a cell apart. The minima and saddles are r²SCAN+rVV10's.", "the path's start": "Al100 1.80 5.23 11.24; Al109 3.57 3.13 11.69; Al110 2.75 7.82 11.70; O114 1.67 6.64 12.65; O121 0.73 4.35 12.62; O128 3.14 4.70 12.62; H135 0.88 7.17 12.84; H151 3.94 5.28 12.64; Al155 1.90 5.24 14.16; C156 0.41 5.98 15.22; H157 0.67 5.91 16.28; H158 -0.53 5.44 15.09; H159 0.19 7.04 15.04; Cl160 3.70 6.21 15.18; Cl161 2.10 3.21 15.20", "the saddle": "Al100 1.80 5.24 11.25; Al109 3.59 3.10 11.68; Al110 2.69 7.79 11.76; O114 1.67 6.58 12.65; O121 0.75 4.33 12.64; O128 3.22 4.64 12.64; H135 1.03 6.67 13.64; H151 4.02 5.22 12.63; Al155 2.04 5.21 14.04; C156 0.52 6.35 14.99; H157 1.00 6.19 15.96; H158 -0.42 5.79 14.97; H159 0.27 7.42 14.99; Cl160 3.75 6.11 15.20; Cl161 1.85 3.35 15.25", "the path's end": "Al100 1.76 5.27 11.19; Al109 3.60 3.12 11.70; Al110 2.65 7.76 11.77; O114 1.60 6.55 12.59; O121 0.77 4.31 12.54; O128 3.25 4.60 12.77; H135 0.88 8.26 15.17; H151 4.05 5.18 12.76; Al155 1.94 5.38 13.87; C156 -0.09 8.06 15.63; H157 0.07 7.86 16.69; H158 -0.54 7.19 15.16; H159 -0.75 8.93 15.53; Cl160 3.32 6.42 15.26; Cl161 0.86 4.27 15.40"}, "run_times": ["search for the step's paths with the learned potential PET-MAD and D3(BJ) (161 atoms): 5,790 s on 16 vCPUs (AMD EPYC).", "first guesses at the step's saddles with the learned potential PET-MAD and D3(BJ) (161 atoms): 591 s on 16 vCPUs (AMD EPYC).", "searches for saddles and their ends with a learned potential, and not DFT, 3 runs (161 atoms): 26 to 268 s each on one shared H100.", "turning groups about their bonds, with no energies: 3 s on 4 vCPUs (Intel Xeon).", "relaxations with a learned potential, and not DFT, 2 runs (156 to 161 atoms): 28 to 37 s each on one shared H100.", "checks of the proposed structures with the learned potential PET-MAD and D3(BJ), 2 runs (161 atoms): 61 to 2,168 s each on 8 vCPUs (AMD EPYC).", "r²SCAN+rVV10 relaxation in VASP, with the learned potential PET-MAD choosing the steps (154 atoms): 700 s on 16 vCPUs (AMD EPYC).", "r²SCAN+rVV10 single point in VASP, after a rough start in RPBE, 12 runs (154 to 161 atoms): 229 to 606 s each on 32 vCPUs (AMD EPYC, Intel Xeon).", "r²SCAN+rVV10 relaxation of a molecule in VASP, with the learned potential PET-MAD choosing the steps, 3 runs (5 to 7 atoms): 102 to 169 s each on 8 vCPUs (AMD EPYC, Intel Xeon).", "r²SCAN+rVV10 single point of a molecule in VASP, after a rough start in RPBE, 3 runs (5 to 7 atoms): 87 to 168 s each on 8 vCPUs (AMD EPYC, Intel Xeon).", "r²SCAN+rVV10 search for saddles and their ends in VASP, with the learned potential PET-MAD choosing the steps (161 atoms): 4,507 s on 32 vCPUs (AMD EPYC).", "r²SCAN+rVV10 relaxation in VASP, with the learned potential PET-MAD choosing the steps, 8 runs (156 to 161 atoms): 294 to 1,134 s each on 32 vCPUs (AMD EPYC, Intel Xeon).", "search for the lowest product with the learned potential PET-MAD and D3(BJ) (161 atoms): 422 s on 16 vCPUs (Intel Xeon).", "rev-vdW-DF2 single point in VASP, after a rough start in RPBE, 6 runs (154 to 161 atoms): 216 to 395 s each on 16 vCPUs (AMD EPYC).", "RPBE single point in VASP, after a rough start in RPBE, 6 runs (154 to 161 atoms): 180 to 313 s each on 16 vCPUs (AMD EPYC, Intel Xeon).", "HSE06-D3(BJ) single point in VASP, after a rough start in RPBE, 6 runs (154 to 161 atoms): 475 to 810 s each on 32 vCPUs (AMD EPYC, Intel Xeon).", "rev-vdW-DF2 single point of a molecule in VASP, after a rough start in RPBE, 2 runs (5 to 7 atoms): 29 to 55 s each on 8 vCPUs (AMD EPYC, Intel Xeon).", "RPBE single point of a molecule in VASP, after a rough start in RPBE, 2 runs (5 to 7 atoms): 16 to 26 s each on 8 vCPUs (AMD EPYC, Intel Xeon).", "HSE06-D3(BJ) single point of a molecule in VASP, after a rough start in RPBE, 2 runs (5 to 7 atoms): 23 to 42 s each on 8 vCPUs (AMD EPYC, Intel Xeon).", "r²SCAN+rVV10 force constants by finite differences in VASP, 5 runs (154 to 161 atoms): 3,226 to 10,023 s each on 32 vCPUs (AMD EPYC, Intel Xeon).", "r²SCAN+rVV10 force constants by finite differences in VASP, 2 runs (5 to 7 atoms): 497 to 1,712 s each on 8 vCPUs (AMD EPYC, Intel Xeon)."]}